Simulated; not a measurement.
{"material": "amorphous SiO₂/largely crystalline HfO₂ with an oxide layer of 50% Ba and 50% Ga", "family": "dipole layers between amorphous silica and largely crystalline hafnia", "design": {"dopant": "Ga", "codopant": "Ba", "share": 50}, "added_cations_1e14_per_cm2": {"Ba": 3.63, "Ga": 3.63}, "method": "Learned potentials made this structure. NEP89 quenched the two films, and PET-MAD relaxed them, and then, with every mass set to 25 u, melted the middle of the stack at 5000 K, held it at 3200 K for 4.5 ps, cooled it to 1400 K in 9 ps and then to 100 K, and relaxed it. r²SCAN at 500 eV (PAW, Γ point, dipole correction) then relaxed it for up to 12 steps, towards 0.12 eV/Å. Atoms tagged 0 stayed where the potentials put them, and those tagged 2 moved as one body. The undoped stacks' and crystalline oxides' values were calculated beforehand in the DFT code, with the same PAW files. A threshold shift is the vacuum step of a blank, which is the same stack with a layer of HfO₂, less this stack's.", "check_against_measurements": "This method missed its check: for six elements, differences between mean shifts were 0.32 V off, where 0.25 was allowed and predicting no change gives 0.44. That supports a large change's direction, and not its size. The other quantities are unchecked. No measured shift was compared for Ba. No measured shift was compared for Ga.", "limits": "There is no silicon channel, gate metal or fixed charge, and the layer was put at the interface by hand. The potentials have no explicit long-range electrostatics. PET-MAD's energies favour large dipoles more than r²SCAN's do, so it probably exaggerates differences between layers. The slab's free faces can set its gap. The melt's height is fixed by an assumed volume for each oxide, which the added thickness mostly repeats.", "note": "This is one small glass. Its step scatters from glass to glass by 0.6 to 1.2 V, depending on the layer, so only the mean of many is a prediction. A state's shares are as the DFT code divides it among the atoms, and another division would give other shares.", "zero_of_the_shifts": "The blank only adds HfO₂ to HfO₂, which should shift nothing, yet its vacuum step lies 0.26 ± 0.05 V from that of the stack with no layer, for an unknown cause. So the zero of these shifts is unsure by about that much, and those from the blank were mostly more negative than the measured ones.", "threshold_shift_of_all_cells_V": {"mean": -0.695, "standard_error": 0.082, "cells": 128, "mean_from_the_stack_with_no_layer": -0.43}, "r2SCAN": {"vacuum_step_hafnia_less_silica_eV": -0.821, "slab_gap_eV": 4.157, "highest_filled_state_shares": {"O": 0.93, "Si": 0.0, "Hf": 0.04, "Ga": 0.0, "Ba": 0.03}, "lowest_empty_state_shares": {"O": 0.65, "Si": 0.12, "Hf": 0.02, "Ga": 0.11, "Ba": 0.1}, "threshold_shift_V": -1.037, "largest_force_left_eV_per_angstrom": 0.088, "dopants": {"Ba": {"effective_coordination_number": 5.1, "oxygen_bond_angstrom": 2.692, "share_of_its_oxygens_on_Si": 0.45, "share_of_its_oxygens_on_Hf": 0.5}, "Ga": {"effective_coordination_number": 3.95, "oxygen_bond_angstrom": 1.84, "share_of_its_oxygens_on_Si": 0.56, "share_of_its_oxygens_on_Hf": 0.38}}, "Si_O_Si_bridges": 43, "oxygens_on_one_Si": 10, "O_O_bonds": 0}, "structure_from_the_learned_potentials": {"cell_angstrom": [10.5, 10.5, 29.0], "elements": "O O Si O Si O O O O O Si Si O O O O O O O Si O O Si O O O O O Si O O O O Si O Si O Si O O Si O O O Si O O O Si O Si Si Si Si Si O O O O O O O O O Si Si Si Si O Si O Si Hf O O O Hf Hf O O O O O O Hf Hf O O O O O O O O O O O O O O O Hf Hf O O Hf Hf O O Hf Hf O O O Hf O O Hf Hf Hf O Hf O O O O O Hf O O Hf Hf O Hf O O O O Hf Hf O O Hf Hf O Ga Ga O Ba Ba O Ga O O O Ba O O Ga O Ba O", "tags": "000100110111100000111011001101010000010101100100101111111100111110000000112212212121222121111221222222112111122221221122112121122211211112121112111111111111111111", "positions_angstrom": [[3.497, 2.172, 6.177], [4.709, 10.22, 8.504], [0.591, 2.062, 8.539], [5.84, 0.908, 10.604], [2.102, 1.363, 6.187], [1.678, 7.81, 5.079], [0.68, 2.143, 10.158], [10.496, 6.85, 15.075], [9.574, 1.588, 8.195], [8.668, 0.465, 10.344], [7.018, 4.04, 9.626], [9.553, 5.196, 11.218], [5.89, 4.074, 10.778], [1.025, 2.388, 5.521], [9.637, 4.157, 6.27], [4.038, 8.484, 5.731], [7.383, 0.137, 8.146], [5.687, 0.768, 6.337], [4.773, 8.549, 10.539], [4.653, 4.857, 11.482], [10.393, 6.069, 10.128], [10.448, 8.305, 8.812], [4.657, 1.023, 9.486], [7.421, 2.565, 9.184], [1.365, 6.654, 7.459], [8.922, 6.267, 7.89], [8.259, 7.626, 10.111], [2.351, 7.836, 9.742], [2.509, 8.99, 5.837], [9.004, 6.348, 12.271], [2.26, 10.498, 5.312], [3.395, 3.841, 11.328], [4.19, 7.248, 8.108], [8.236, 1.189, 9.014], [9.948, 6.637, 5.544], [6.011, 10.142, 7.478], [7.526, 5.428, 5.85], [3.934, 7.43, 9.702], [5.747, 3.474, 6.252], [5.442, 9.914, 12.734], [4.978, 2.168, 6.791], [8.318, 4.633, 10.369], [10.383, 3.98, 11.904], [4.911, 2.234, 8.434], [9.001, 5.64, 6.398], [6.624, 7.637, 12.215], [5.216, 6.1, 6.212], [1.629, 1.094, 7.735], [1.331, 5.982, 15.36], [0.963, 3.523, 7.899], [5.198, 8.434, 12.108], [9.473, 7.061, 9.178], [5.782, 0.909, 12.225], [3.297, 2.3, 11.728], [8.176, 7.689, 11.746], [4.244, 6.084, 10.512], [4.95, 5.178, 13.034], [1.874, 2.154, 12.469], [6.573, 4.87, 8.304], [2.074, 9.091, 7.39], [7.201, 1.23, 12.916], [3.354, 1.312, 10.414], [4.105, 4.464, 16.208], [4.565, 1.896, 12.7], [0.432, 2.434, 11.731], [6.244, 4.941, 6.697], [4.938, 7.596, 6.739], [1.471, 7.997, 8.385], [6.199, 8.6, 7.012], [1.042, 6.544, 5.86], [1.518, 5.007, 5.577], [0.704, 3.779, 6.296], [9.962, 9.132, 19.688], [4.61, 4.788, 20.212], [6.372, 6.494, 22.106], [9.872, 3.971, 21.916], [6.431, 3.924, 19.719], [8.122, 5.379, 22.398], [8.117, 9.258, 23.852], [8.147, 10.391, 20.23], [6.372, 3.97, 21.914], [6.042, 2.295, 18.591], [2.871, 6.494, 22.108], [8.146, 2.738, 19.906], [4.621, 5.38, 22.398], [1.12, 0.132, 22.384], [8.125, 6.819, 23.918], [1.024, 2.687, 20.031], [9.871, 1.251, 22.098], [2.75, 10.249, 18.224], [8.304, 7.903, 19.661], [1.082, 4.393, 15.589], [6.372, 5.057, 17.95], [4.619, 9.259, 23.856], [4.621, 6.818, 23.921], [1.118, 5.191, 20.27], [6.368, 9.222, 21.902], [4.62, 4.005, 23.867], [9.872, 6.497, 22.096], [4.619, 1.563, 23.913], [9.872, 9.225, 21.9], [6.372, 7.969, 23.488], [4.424, 6.162, 17.5], [3.351, 2.129, 19.09], [2.871, 9.22, 21.902], [7.889, 6.477, 18.282], [9.836, 3.905, 19.676], [9.918, 2.582, 18.115], [8.008, 5.225, 20.178], [1.12, 5.379, 22.397], [9.872, 7.967, 23.483], [1.122, 4.005, 23.869], [1.121, 1.563, 23.915], [2.087, 6.637, 16.649], [2.871, 7.968, 23.489], [2.87, 1.246, 22.096], [9.823, 5.494, 18.328], [4.641, 0.814, 18.188], [9.871, 2.713, 23.496], [6.371, 2.712, 23.494], [4.858, 0.873, 16.289], [1.196, 1.29, 18.589], [8.12, 4.005, 23.87], [1.865, 2.032, 16.835], [2.869, 3.97, 21.913], [4.662, 10.003, 20.121], [5.958, 7.477, 18.569], [4.619, 0.13, 22.382], [1.116, 6.818, 23.918], [6.371, 1.246, 22.1], [8.165, 1.306, 18.412], [2.771, 3.806, 19.906], [8.121, 1.563, 23.916], [2.782, 9.028, 19.783], [1.161, 10.411, 20.266], [9.942, 0.121, 18.302], [1.073, 7.88, 20.102], [1.12, 9.258, 23.855], [1.201, 6.509, 18.571], [8.121, 0.133, 22.383], [6.535, 10.243, 18.187], [3.248, 7.308, 18.825], [6.546, 9.029, 19.752], [2.871, 2.712, 23.492], [8.87, 9.015, 12.384], [9.831, 8.219, 16.19], [2.477, 3.715, 16.594], [4.047, 7.858, 13.032], [10.197, 1.758, 15.39], [0.967, 8.484, 13.271], [4.868, 7.002, 15.763], [8.632, 0.344, 12.103], [2.286, 6.225, 14.064], [2.571, 4.795, 18.19], [0.026, 8.085, 17.908], [6.545, 9.451, 15.65], [7.905, 1.498, 16.472], [10.028, 1.411, 12.597], [4.112, 6.388, 14.18], [10.093, 9.649, 15.124], [6.011, 2.963, 15.5], [8.139, 7.582, 16.649]]}, "structure_after_r2SCAN": {"cell_angstrom": [10.5, 10.5, 29.0], "elements": "O O Si O Si O O O O O Si Si O O O O O O O Si O O Si O O O O O Si O O O O Si O Si O Si O O Si O O O Si O O O Si O Si Si Si Si Si O O O O O O O O O Si Si Si Si O Si O Si Hf O O O Hf Hf O O O O O O Hf Hf O O O O O O O O O O O O O O O Hf Hf O O Hf Hf O O Hf Hf O O O Hf O O Hf Hf Hf O Hf O O O O O Hf O O Hf Hf O Hf O O O O Hf Hf O O Hf Hf O Ga Ga O Ba Ba O Ga O O O Ba O O Ga O Ba O", "tags": "000100110111100000111011001101010000010101100100101111111100111110000000112212212121222121111221222222112111122221221122112121122211211112121112111111111111111111", "positions_angstrom": [[3.497, 2.172, 6.177], [4.709, 10.22, 8.504], [0.591, 2.062, 8.539], [5.814, 0.876, 10.603], [2.102, 1.363, 6.187], [1.678, 7.81, 5.079], [0.658, 2.141, 10.157], [10.519, 6.066, 14.851], [9.574, 1.588, 8.195], [8.664, 0.447, 10.331], [7.002, 4.013, 9.608], [9.531, 5.175, 11.206], [5.813, 3.937, 10.67], [1.025, 2.388, 5.521], [9.637, 4.157, 6.27], [4.038, 8.484, 5.731], [7.383, 0.137, 8.146], [5.687, 0.768, 6.337], [4.745, 8.417, 10.574], [4.602, 4.721, 11.393], [10.368, 6.046, 10.109], [10.448, 8.305, 8.812], [4.642, 1.016, 9.481], [7.436, 2.563, 9.143], [1.365, 6.654, 7.459], [8.922, 6.267, 7.89], [8.248, 7.622, 10.101], [2.335, 7.798, 9.742], [2.509, 8.99, 5.837], [9.028, 6.358, 12.254], [2.26, 10.498, 5.312], [3.334, 3.717, 11.297], [4.19, 7.248, 8.108], [8.236, 1.189, 9.014], [9.948, 6.637, 5.544], [6.011, 10.142, 7.478], [7.526, 5.428, 5.85], [3.904, 7.342, 9.698], [5.747, 3.474, 6.252], [5.43, 9.791, 12.696], [4.978, 2.168, 6.791], [8.254, 4.631, 10.412], [10.391, 3.986, 11.879], [4.911, 2.234, 8.434], [9.001, 5.64, 6.398], [6.624, 7.528, 12.224], [5.216, 6.1, 6.212], [1.629, 1.094, 7.735], [1.405, 5.279, 15.126], [0.963, 3.523, 7.899], [5.178, 8.295, 12.137], [9.466, 7.064, 9.174], [5.72, 0.803, 12.221], [3.232, 2.183, 11.721], [8.158, 7.675, 11.734], [4.153, 5.95, 10.437], [5.033, 5.029, 12.897], [1.811, 2.045, 12.457], [6.573, 4.87, 8.304], [2.074, 9.091, 7.39], [7.127, 1.164, 12.912], [3.311, 1.225, 10.384], [4.227, 3.758, 16.103], [4.473, 1.741, 12.702], [0.388, 2.42, 11.737], [6.244, 4.941, 6.697], [4.938, 7.596, 6.739], [1.471, 7.997, 8.385], [6.199, 8.6, 7.012], [1.042, 6.544, 5.86], [1.518, 5.007, 5.577], [0.704, 3.779, 6.296], [10.029, 8.322, 19.498], [4.683, 3.982, 19.985], [6.438, 5.657, 21.911], [9.938, 3.134, 21.721], [6.518, 3.12, 19.532], [8.188, 4.542, 22.203], [8.184, 8.421, 23.657], [8.205, 9.576, 20.026], [6.438, 3.133, 21.72], [6.131, 1.484, 18.417], [2.937, 5.656, 21.913], [8.223, 1.921, 19.737], [4.687, 4.543, 22.203], [1.186, -0.706, 22.189], [8.191, 5.982, 23.723], [1.097, 1.875, 19.826], [9.937, 0.414, 21.903], [2.822, 9.452, 18.018], [8.368, 7.101, 19.481], [1.269, 3.665, 15.247], [6.531, 4.226, 17.748], [4.685, 8.422, 23.661], [4.688, 5.981, 23.726], [1.174, 4.376, 20.079], [6.435, 8.385, 21.708], [4.686, 3.168, 23.672], [9.938, 5.66, 21.901], [4.685, 0.726, 23.718], [9.938, 8.388, 21.706], [6.438, 7.132, 23.294], [4.53, 5.41, 17.388], [3.424, 1.33, 18.902], [2.937, 8.383, 21.707], [8.007, 5.676, 18.104], [9.909, 3.085, 19.49], [9.964, 1.771, 17.922], [8.094, 4.407, 19.998], [1.186, 4.542, 22.202], [9.938, 7.13, 23.288], [1.188, 3.168, 23.674], [1.187, 0.726, 23.72], [2.084, 5.886, 16.47], [2.937, 7.131, 23.294], [2.936, 0.409, 21.902], [9.888, 4.653, 18.116], [4.709, 0.019, 17.992], [9.937, 1.876, 23.301], [6.437, 1.875, 23.3], [4.929, 0.178, 16.115], [1.285, 0.49, 18.391], [8.186, 3.168, 23.676], [1.932, 1.32, 16.657], [2.936, 3.132, 21.718], [4.72, 9.184, 19.94], [6.028, 6.604, 18.468], [4.686, -0.707, 22.188], [1.182, 5.981, 23.724], [6.437, 0.409, 21.905], [8.234, 0.475, 18.266], [2.838, 3.008, 19.703], [8.187, 0.726, 23.722], [2.843, 8.235, 19.594], [1.235, 9.604, 20.065], [10.023, -0.688, 18.114], [1.138, 7.077, 19.907], [1.186, 8.421, 23.66], [1.25, 5.706, 18.386], [8.187, -0.704, 22.188], [6.569, 9.408, 18.002], [3.302, 6.51, 18.654], [6.6, 8.202, 19.575], [2.937, 1.875, 23.298], [8.811, 9.008, 12.374], [9.862, 7.399, 16.008], [2.58, 2.992, 16.368], [4.095, 7.676, 13.12], [10.261, 1.017, 15.294], [0.964, 7.884, 13.144], [4.907, 6.44, 15.739], [8.57, 0.328, 12.08], [2.368, 5.724, 13.881], [2.586, 4.004, 17.996], [0.019, 7.244, 17.736], [6.649, 8.788, 15.461], [7.982, 0.619, 16.314], [9.908, 1.459, 12.581], [4.152, 6.073, 14.118], [10.174, 8.874, 15.018], [6.204, 2.321, 15.529], [8.162, 6.776, 16.452]]}, "run_times": ["melt and quench of 2 cells with the learned potential PET-MAD, 64 runs (162 atoms): 2,363 to 5,085 s each on 4 vCPUs (AMD EPYC, Intel Xeon).", "r²SCAN relaxation, 128 runs (162 atoms): 105 to 721 s each on 16 vCPUs (AMD EPYC, Intel Xeon).", "HSE06 single point, 4 runs (162 atoms): 420 to 1,134 s each on 16 vCPUs (AMD EPYC, Intel Xeon)."]}